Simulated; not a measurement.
{"formula": "Ca(N2H4)2(BH4)2", "space_group": "C2/m", "property": "Bader charges", "method": {"name": "r²SCAN+rVV10, with Bader's analysis of the density", "program": "our DFT code", "known_error": "In our tests on over 100 crystals, our DFT code's and VASP's mean charges of an element differed by 0.01 e in the median, and by about 0.3 e at most, in perchlorates, where our DFT code's match a calculation with all the electrons."}, "notes": ["Sites are numbered by element in the order of the structure's list, and are given only where an element's atoms differ by 0.05 e or more.", "A Bader charge is not an oxidation state: in a salt it's usually smaller, and in an alloy it also counts how the atoms share the space.", "Our own script averages the atoms' charges, and gives any maximum of the density on a bond between two like atoms of a non-metal or metalloid to those atoms.", "The remaining notes are on the crystal's structure and ground state.", "The gap in r²SCAN+rVV10 is typically 20 to 30% too narrow, by our tests."], "structure": {"cell": {"a": 9.799, "b": 8.539, "c": 4.561, "beta": 109.42}, "sites": [["Ca", "2a", 0, 0, 0], ["B", "4i", 0.2877, 0, 0.0165], ["N", "8j", 0.0479, 0.2095, 0.4087], ["H", "4i", 0.2923, 0, 0.7516], ["H", "4i", 0.4087, 0, 0.2072], ["H", "8j", 0.0456, 0.3181, 0.3124], ["H", "8j", 0.1493, 0.1949, 0.5643], ["H", "8j", 0.224, 0.118, 0.0556]], "relaxed_in": "r²SCAN+rVV10", "starting_structure": "a calculated one from the Materials Cloud three-dimensional crystals database, as copied in the data set Massive Atomic Diversity"}, "values": {"mean_charges_e": {"Ca": 1.6, "B": 1.79, "N": -0.82, "H": -0.12}, "charges_of_unlike_sites_e": {"H1": -0.64, "H2": -0.63, "H3": 0.41, "H4": 0.41, "H5": -0.66}, "mean_basin_volumes_Å3": {"Ca": 12.6, "B": 3.9, "N": 13.4, "H": 6.6}}, "ground_state": {"method": "r²SCAN+rVV10", "program": "our DFT code", "energy_above_hull_meV_per_atom": 180, "magnetic_order": "none"}, "run_times": {"this_property": ["Our DFT code, r²SCAN+rVV10 single point with Bader charges (23 atoms, 256 k-points): 10 s on 16 vCPUs (AMD EPYC)."]}}